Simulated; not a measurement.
{"formula": "W3Mn20C6", "space_group": "R-3m", "property": "magnetic moments under pressure", "method": {"name": "r²SCAN, from cells of slightly less and more volume with the shape and atoms relaxed, at 0 K", "program": "dft", "known_error": "In our tests of r²SCAN on three strongly magnetic metals, the net moment's fall with pressure was within 12% of the measured one in two of them, but three times too small in YFe₂, and in 29 crystals whose d ln m/d ln V was 1 or more, another meta-GGA found no magnetic order in half, and typically differed by a factor of two in the rest."}, "notes": ["r²SCAN can give V, Cr or Mn moments that are too large, or that the real metal lacks, and may then make it far too soft. In one test, on ten metals in which a third or more of the atoms were of those elements and had at least 1 μB, three bulk moduli were 24 to 43% below the measured ones, and the rest within 18%.", "The values leave out spin–orbit coupling.", "The remaining notes are on the crystal's structure and ground state.", "A non-collinear magnetic order, of which none was calculated, may be lower.", "The magnetic orders were compared without spin–orbit coupling, which is strong on W, and can change which is lowest.", "r²SCAN can give a metal moments that are too large, or that the real one lacks, and can choose the wrong order."], "caution": "The crystal's structure or ground state is in some doubt; see the notes after the results.", "structure": {"cell": {"a": 7.637, "c": 18.561}, "sites": [["W", "3a", 0, 0, 0], ["W", "6c", 0, 0, 0.2512], ["Mn", "6c", 0, 0, 0.3896], ["Mn", "18f", 0.3396, 0, 0], ["Mn", "18h", 0.1134, 0.8866, 0.8834], ["Mn", "18h", 0.157, 0.843, 0.461], ["C", "18h", 0.1418, 0.8582, 0.5687]], "relaxed_in": "r²SCAN", "starting_structure": "a calculated one from the Materials Project"}, "values": {"log_moment_slope_with_log_volume": 2.26, "hydrostatic_bulk_modulus_GPa": 146}, "ground_state": {"method": "r²SCAN", "program": "dft", "energy_above_hull_meV_per_atom": 167, "magnetic_order": "antiferromagnetic", "kind_of_order_is_decided_in_this_method": false}, "notes_on_the_results": {"notes": ["With 2% less and more volume (steps of 0.02 in ln V), and the shape and atoms relaxed, in the same magnetic order, the pressure changes by +3.02 and −2.83 GPa, which is a bulk modulus of 146 GPa. Each 1% of volume changes a by 0.37% and c by 0.27%.", "The integral of the spin density's size, which is 1.72 μB per atom, changes by −4.50% when squeezed and by +4.54% when stretched, so d ln m/d ln V is 2.26.", "The remaining notes are on the crystal's structure and ground state.", "The crystal's relaxation began in space group Fm-3m with 29 atoms in the primitive cell, and didn't keep that symmetry.", "The magnetic order is undecided, since the lowest states are too close to rank with confidence."]}, "run_times": {"this_property": ["r²SCAN relaxation in a fixed cell, 7 runs (58 atoms, 196 k-points, spin-polarised): from 2.1 min (2 steps) to 8.4 min (6 steps) on 16 vCPUs (AMD EPYC), summing to 35 min."]}}